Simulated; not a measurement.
{"what": "The least recoil energy that knocks TiCl off a surface, as in sputtering and in the ion step of plasma atomic layer etching", "surface": "bare TiN(100), then modified (N replaced by 3 Cl: 2 in the cell, or 2.8 per nm²)", "kick": "It's given to the group TiCl, led by its Ti, with ligands that it shared with its neighbours, along the outward normal. All its atoms get the same velocity, whereas a real collision usually hits one. Of a recoil of the Ti alone, only 57% would be the motion of the group as a whole, so its threshold could be quite different.", "series": "Other records change the material, its ending, the modifier, its coverage, the kicked atoms or the angle.", "method": "Born–Oppenheimer molecular dynamics in plane-wave PAW DFT, with r²SCAN in VASP, a cutoff of 400 eV and no dipole correction. It has a shifted 2×2 mesh, Gaussian smearing of 0.2 eV, whose free energy it follows, and the PAW files Cl, N and Ti_pv.", "search": "The kicked atoms are given one common velocity, and the rest start still, at 0 K. Velocity Verlet moves them on VASP's forces, with no thermostat and a time step that keeps each move under about 0.1 Å. As bonds stretch, the electrons are solved again from spin-polarised starts, and a lower state is taken. A trial near the threshold then goes back to about where that state became the lower. The energy that it still gains is added to the outward motion of the kicked atoms and their ligands. A trial ends once the leading atom has turned back, or has come clear, with whatever it carries, by 2.5 Å more than the covalent radii's sum and at least 4 Å, or by 0.8 Å less once it's over the whole slab and pulled by under 0.2 eV/Å. One that does neither in 1.6 ps or 700 steps, or that nears the slab's next image, counts as not leaving. One that is clear counts as leaving if it has energy to spare. That is its kinetic energy along the normal, less the binding that remains and the numerical drift of the total energy, of which a hot molecule, or one with atoms that weren't kicked, is charged only its rise's share. The binding comes from the slab and the fragment calculated apart, each neutral and as it stands. Kicks are tried until one that takes it off and one that doesn't lie within 6%. That assumes that a stronger kick never does less, which can fail where the atom runs into others or can take them with it. Where that seemed likely, a weaker kick was tried too.", "limits": "This is one site and one direction, and counts only the first flight. What leaves is taken to be neutral, and the electrons stay in their lowest state that was found. Their total spin is free to change, which a real flight may be too quick for, and would then cost more. There are no vibrations, which would spread the threshold, and no spin–orbit coupling, which would lower it for a heavy open-shell atom. It isn't the ion energy at which sputtering begins, since an ion passes on only part of its energy, and that has to be turned outwards.", "check_against_measurements": "Three thresholds in r²SCAN were checked against electron-beam damage. A threshold's largest part is the energy to free an atom, which was checked by 24 elements' cohesive energies, without zero-point or spin–orbit terms. In r²SCAN those are a mean of 0.36 eV (6%) off, and the differences between elements 0.51 eV (25%), of which 94% have the right sign. The three thresholds meet the marks that were set beforehand, and those differences miss theirs, of 20%. Neither check has a surface of this sort, so it's unchecked.", "slab": "Ti₃₂Cl₆N₃₀, over 71 Å². The slab was cut from the bulk crystal, with 4 atomic layers. The lowest 2 are held at the bulk's places. The modified layer is the lowest, in r²SCAN+rVV10 in our DFT code, of those that learned potentials proposed after 7,235 trial structures. A plasma leaves a layer that is less ordered, and often thicker. Its lattice is r²SCAN+rVV10's, from our DFT code. Its free atoms were relaxed in r²SCAN in VASP, to a largest force of 0.03 eV/Å.", "threshold_in_r²SCAN": {"eV": 10.3, "between_eV": [10.3, 10.74], "found": "where the spare energy vanishes, by interpolation", "the_Ti_leaves_just_above_it_as": "TiCl", "ratio_to_the_frozen_removal_energy": 1.33}, "the_kicked_atoms": {"about": "In r²SCAN, before the kick. Bonds are judged by distance, up to 1.25 times the covalent radii's sum, but none is counted between a compound's cations, and only one for an H on a non-metal. Bader's charges scatter by about 0.1 e between like atoms.", "kicked_mass_Da": 83.3, "depth_of_the_Ti_under_the_highest_atom_Å": 0.48, "bonds_to_the_rest_Å": {"Ti–N": [1.98], "Ti–Cl": [2.38, 2.38, 2.38], "Cl–Ti": [2.48]}, "bonds_within_the_group_Å": {"Ti–Cl": [2.37]}, "Bader_charges_e": {"the_kicked_Ti": 1.74, "the_whole_group": 1.1, "mean_of_the_atoms_that_hold_it": {"Cl": -0.66, "N": -1.85, "Ti": 1.81}}}, "frozen_removal_energy": {"about": "The energy to take the kicked atoms far away with every atom frozen, theirs and the slab's, as single points on the r²SCAN structure. The slab and the free atoms are each neutral, and each the lowest that a few starting spins led to. The other methods start from r²SCAN's electronic states, and only rVV10 has long-range dispersion. Nothing relaxes, so it's more than a desorption energy.", "eV": {"r²SCAN": 7.78, "r²SCAN+rVV10": 8.19, "PBEsol": 8.91, "RPBE": 6.92}, "the_methods": "agree that it costs energy", "spread_eV": 1.99, "spread_%_of_r²SCAN's": 25.6, "moments_in_r²SCAN_μB": {"free TiCl": 3, "the slab that is left": 0.0}}, "trials_in_r²SCAN": [{"kick_eV": 10.3, "outcome": "TiCl comes clear, but would fall back", "after_fs": 212, "steps_calculated": 104, "highest_rise_of_the_group's_centre_Å": 5.29, "kinetic_energy_along_the_normal_eV": 0.37, "binding_that_remains_eV": 0.4, "spare_eV": -0.01, "gained_by_changes_of_spin_state_eV": 0.03, "drift_of_the_total_energy_%_of_the_kick": -0.3}, {"kick_eV": 10.74, "outcome": "TiCl leaves", "after_fs": 182, "steps_calculated": 95, "highest_rise_of_the_group's_centre_Å": 5.39, "kinetic_energy_along_the_normal_eV": 1.17, "binding_that_remains_eV": 0.46, "spare_eV": 0.7, "gained_by_changes_of_spin_state_eV": 0.03, "drift_of_the_total_energy_%_of_the_kick": 0.2}, {"kick_eV": 11.19, "outcome": "TiCl leaves", "after_fs": 171, "steps_calculated": 88, "highest_rise_of_the_group's_centre_Å": 5.59, "drift_of_the_total_energy_%_of_the_kick": 0.5}], "the_slowest_flight_that_left": {"about": "In r²SCAN, after the kick of 10.74 eV. The rise, the kinetic energy and the pull are along the normal, for the centre of mass of the kicked atoms with any ligands that hung on them, less any that have broken away. Their moment is that within the PAW spheres, which hold only part of it.", "columns": ["fs", "rise_Å", "kinetic_energy_eV", "the_cell's_potential_energy_eV", "pull_back_eV_per_Å", "moment_μB"], "rows": [[10.28, 0.5, 9.54, 1.15, 2.75, 1.07], [21.52, 1.01, 8.46, 2.12, 1.5, 1.25], [32.94, 1.51, 7.7, 2.77, 1.69, 1.4], [46.29, 2.05, 6.63, 3.45, 2.18, 1.57], [59.53, 2.55, 5.54, 4.19, 2.2, 1.71], [74.53, 3.05, 4.4, 4.85, 2.35, 1.78], [89.75, 3.51, 3.37, 5.52, 2.12, 1.81], [110.06, 4.03, 2.35, 6.22, 1.72, 1.91], [132.97, 4.52, 1.66, 6.67, 1.06, 2.03], [159.8, 5.01, 1.29, 6.89, 0.57, 2.05]], "hardest_pull_eV_per_Å": 3.28, "at_a_rise_of_Å": 0.24, "as_TiCl_comes_clear": {"angle_from_the_normal_deg": 22, "kinetic_energy_of_its_sideways_motion_eV": 0.19, "kinetic_energy_of_its_rotation_and_vibration_eV": 1.78, "kinetic_energy_of_the_slab_eV": 0.65, "largest_move_of_an_atom_of_the_slab_Å": 1.08}}, "tests_of_the_method": {"The frozen removal energy in r²SCAN on a shifted 4×4 mesh": {"eV": 7.75, "difference_eV": -0.03, "difference_%": -0.4}, "The frozen removal energy in r²SCAN with harder or semicore PAW files at 600 eV": {"eV": 7.8, "difference_eV": 0.02, "difference_%": 0.3}}, "structure": {"about": "In Å, with atoms counted from 0.", "cell": [[8.449, 0.0, 0.0], [0.0, 8.449, 0.0], [0.0, 0.0, 22.9]], "symbols": ["Ti", "Ti", "Ti", "Ti", "Ti", "Ti", "Ti", "Ti", "N", "N", "N", "N", "N", "N", "N", "N", "Ti", "Ti", "Ti", "Ti", "Ti", "Ti", "Ti", "Ti", "N", "N", "N", "N", "N", "N", "N", "N", "Ti", "Ti", "Ti", "Ti", "N", "N", "N", "Ti", "Ti", "Ti", "Ti", "N", "N", "Ti", "Ti", "Ti", "Ti", "N", "N", "N", "Ti", "Ti", "Ti", "Ti", "N", "N", "N", "N", "N", "N", "Cl", "Cl", "Cl", "Cl", "Cl", "Cl"], "positions": [[2.112, 4.224, 2.0], [4.224, 6.336, 2.0], [2.112, 0.0, 2.0], [4.224, 2.112, 2.0], [6.336, 4.224, 2.0], [0.0, 6.336, 2.0], [6.336, 0.0, 2.0], [0.0, 2.112, 2.0], [4.224, 4.224, 2.0], [6.336, 6.336, 2.0], [4.224, 0.0, 2.0], [6.336, 2.112, 2.0], [0.0, 4.224, 2.0], [2.112, 6.336, 2.0], [0.0, 0.0, 2.0], [2.112, 2.112, 2.0], [4.224, 4.224, 4.112], [6.336, 6.336, 4.112], [4.224, 0.0, 4.112], [6.336, 2.112, 4.112], [0.0, 4.224, 4.112], [2.112, 6.336, 4.112], [0.0, 0.0, 4.112], [2.112, 2.112, 4.112], [6.336, 4.224, 4.112], [0.0, 6.336, 4.112], [6.336, 0.0, 4.112], [0.0, 2.112, 4.112], [2.112, 4.224, 4.112], [4.224, 6.336, 4.112], [2.112, 0.0, 4.112], [4.224, 2.112, 4.112], [6.408, 4.238, 6.154], [-0.006, 6.291, 6.302], [2.04, 4.237, 6.322], [4.233, 6.3, 6.488], [2.115, 6.333, 6.288], [4.241, 4.239, 6.323], [6.335, 6.326, 6.311], [0.067, 8.499, 8.275], [2.013, 6.33, 8.422], [4.091, 4.209, 8.468], [6.431, 6.574, 8.45], [4.234, 6.318, 8.534], [-0.003, 4.216, 6.206], [6.331, -0.003, 6.28], [0.0, 2.151, 6.14], [2.119, -0.016, 6.239], [4.227, 2.162, 6.247], [2.104, 2.116, 6.272], [4.223, -0.009, 6.274], [6.344, 2.134, 6.267], [4.152, -2.065, 10.51], [2.176, 2.119, 8.324], [4.166, 0.013, 8.409], [6.227, 1.955, 8.296], [2.087, 0.014, 8.323], [4.213, 2.108, 8.335], [0.009, 0.008, 6.234], [-0.008, -1.906, 8.301], [2.186, 4.182, 8.337], [-2.102, 8.497, 8.409], [6.772, 4.164, 8.895], [6.477, -1.916, 10.987], [4.173, -4.404, 10.955], [0.174, 1.801, 9.97], [1.811, -2.123, 10.893], [4.073, 0.28, 10.897]], "held_atoms": [0, 1, 2, 3, 4, 5, 6, 7, 8, 9, 10, 11, 12, 13, 14, 15, 16, 17, 18, 19, 20, 21, 22, 23, 24, 25, 26, 27, 28, 29, 30, 31], "kicked_atoms": [52, 66], "direction_of_the_kick": [0, 0, 1], "moves_of_over_0.2_Å_by_the_end_of_the_trial_at_10.74_eV": {"Ti 41": [-0.14, 0.14, 0.57], "Ti 42": [0.04, 0.0, 0.22], "Ti 52": [-0.79, 0.16, 4.68], "Ti 54": [-0.09, -0.1, 0.31], "Cl 62": [-0.19, -0.01, 0.19], "Cl 63": [0.32, 0.07, 0.09], "Cl 64": [-0.68, 0.75, 0.23], "Cl 66": [2.7, 0.14, 6.34], "Cl 67": [-0.72, -0.8, 0.06]}}, "run_times": ["r²SCAN relaxation in VASP (68 atoms): 1,006 s on 32 vCPUs (Intel Xeon).", "single point in VASP (r²SCAN), 9 runs (66 to 68 atoms): 207 to 1,190 s each on 32 vCPUs (AMD EPYC, Intel Xeon).", "single points of a free atom or molecule in VASP, in several spin states (r²SCAN), 5 runs (2 atoms): 293 to 671 s each on 16 vCPUs (AMD EPYC, Intel Xeon).", "a leg of a r²SCAN trajectory in VASP, 22 runs (68 atoms): 2,052 to 9,365 s each on 32 vCPUs (AMD EPYC, Intel Xeon).", "single points in VASP (r²SCAN, r²SCAN+rVV10, PBEsol, RPBE), 2 runs (66 to 68 atoms): 292 to 373 s each on 32 vCPUs (AMD EPYC).", "single points of a free atom or molecule in VASP, in several spin states (r²SCAN, r²SCAN+rVV10, PBEsol, RPBE) (2 atoms): 413 s on 16 vCPUs (Intel Xeon).", "r²SCAN single point in VASP, with Bader's charges by critic2 (68 atoms): 271 s on 32 vCPUs (AMD EPYC)."]}